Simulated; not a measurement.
{"fragment": "HCOOH", "formula": "CH2O2", "covered_by": "(EtCp)*, 2 in the cell, or 1.2 a nm²", "abbreviations": {"EtCp": "ethylcyclopentadienyl, C7H9"}, "face": "Ir(111)", "about": "Part of a network of reactions for the thermal atomic layer deposition of Ir on itself. The slab was cut from the crystal at rev-vdW-DF2's lattice (a = 3.859 Å), and is 11.1 Å thick, with its lowest 67% of atoms held. In rev-vdW-DF2's tests of this slab with Cl, CO and an adatom, a finer k-mesh than the energies' moved an energy of adsorption by up to 0.02 eV (1.0%), a wider cell (where the site was the same) by 0.05 eV (2.3%), and more held layers by 0.06 eV (2.9%), where the percentages are of those energies' mean size.", "method": "Plane-wave PAW DFT in our DFT code. rev-vdW-DF2 made the structures and vibrations, from starts that learned potentials proposed, and r²SCAN+rVV10, optB88-vdW and RPBE are single points on those structures. optB88-vdW is close kin to rev-vdW-DF2, so their agreement shows little. RPBE has no dispersion, so it binds large fragments too weakly, to the slab and to each other. A star marks what is adsorbed. Energies are electronic, with no zero-point energy unless they say so. PET-MAD ran with D3 dispersion. The slab is Ir150, with its lowest 100 atoms held, in a cell of 1.61 nm² by 30 Å, with a dipole correction. Its k-mesh is 2×2 shifted for structures and 3×3 shifted for energies, which are extrapolated from a Gaussian smearing of 0.2 eV. Each energy had a search for lower electronic states. rev-vdW-DF2's also tested for a magnet, and the other methods have spin only where it found one. In a bond or a structure the slab's atoms are marked (s) and the layer's (l), and z is from the slab's highest atom under the layer alone. Atoms count as bonded within 1.22 times the sum of their covalent radii plus 0.1 Å, and hollows of different stacking aren't told apart. Wavenumbers are with the slab held still, so by the reduced mass the stretch of a bond to one of its atoms is too low, by up to about half where that atom is much the lighter. The layer is held still too, so the stretch of a heavy atom's bond to one of its light atoms can be several times too low. The layer's copies are spectators, and whatever the equation names is added to them. Every structure has that same count, which stay whole on the slab but are arranged anew, and its energy is taken against the layer alone, as its own search arranged it, which needn't be the lowest way. What is added can squeeze the spectators into the rest of a small cell, which can cost more than on a wide face at this coverage. Only a metal atom that is added, bare or in a complex, may bond to spectators, and not if one of its ligands is their like. Any other bond to one counts as another species, and so as another step. Whether such a layer would form, or last at a process's temperature, isn't tested here.", "the_layer_alone_in_rev-vdW-DF2": {"copies_by_their_bonds": {"C to 1 Ir (×5)": 2}}, "known_errors": ["Against 9 binding energies of H, O and small molecules on Ru, Rh and Ir, derived from measurements, the mean absolute error was 0.33 eV (29% of the mean size) in rev-vdW-DF2, 0.49 (43%) in r²SCAN+rVV10, 0.33 (29%) in optB88-vdW and 0.29 (25%) in RPBE. In rev-vdW-DF2, all of them were too strong. RPBE's error is mostly that of NH₃ and two alkanes, which it binds too weakly or not at all. In rev-vdW-DF2, 7 differences between them of over 0.2 eV (0.61 on average) were 25% off, and 100% had the right sign. So rev-vdW-DF2 missed our pass mark (0.2 eV and 25%, with differences under 50% off and 85% right in sign). Trends between faces are barely tested. No measured case had a halogen, a precursor or a large ligand, or was on Mo or a compound.", "That check is of clean faces. Among spectators only two values were checked, water's binding among O on Ru and CO's barrier to burning among O on Rh (with 0.44 of a layer, against the measured 0.5), and the mean absolute error was 0.18 eV (20% of the mean size) in rev-vdW-DF2, 0.33 (37%) in r²SCAN+rVV10, 0.18 (21%) in optB88-vdW and 0.27 (30%) in RPBE. These are too few for a pass.", "A lower arrangement may exist. A fragment that is no step's reactant has seldom had such a start.", "Of 161 random states and tops on covered faces, a search twice as long from another seed found one lower by over 0.1 eV for 29 (18%), by 1.12 eV at most, and only a higher one for 25. It found one for 1 of the 2 that had none.", "In 14 random cases with no spin in the narrower cells, VASP's r²SCAN+rVV10 gave the saddles' heights over their two ends within 0.008 eV of this program's on average (1.0% of their mean size), and 0.04 eV at worst."], "search": "The learned potential PET-MAD relaxed 73 starts, and then 32 changes to the lowest. Some were set aside, as it broke up (4 starts). Another learned potential relaxed the lowest again. DFT relaxed 4 of the proposed structures.", "reaction": "HCOOH(g) → HCOOH*", "its_energy_eV": {"covered": {"rev-vdW-DF2": -0.64, "r²SCAN+rVV10": -0.85, "optB88-vdW": -0.68, "RPBE": 0.18, "range": "1.03 eV, 175% of their mean size (0.21 eV without RPBE)", "signs": "differ, but only by RPBE's"}, "clean": {"rev-vdW-DF2": -0.74, "r²SCAN+rVV10": -0.96, "optB88-vdW": -0.75, "RPBE": -0.06}}, "rise_from_the_clean_face_eV": {"rev-vdW-DF2": 0.1, "r²SCAN+rVV10": 0.11, "optB88-vdW": 0.07, "RPBE": 0.24, "range": "0.17 eV, 131% of their mean size (0.04 eV without RPBE)", "signs": "agree"}, "in_rev-vdW-DF2": {"bonded": "O to 1 Ir", "bonded_on_the_clean_face": "O to 1 Ir", "bonds_to_the_slab_Å": {"O1–Ir(s)": [2.23]}, "own_bonds_Å": {"O1–C2": 1.24, "C2–H3": 1.1, "C2–O4": 1.3, "O4–H5": 1.03}, "bader_charge_e": -0.04, "bader_charges_e": {"O1": -1.11, "C2": 1.57, "H3": 0.08, "O4": -1.11, "H5": 0.53}, "work_function_eV": {"the_layer_alone": 4.25, "with_it": 4.02}, "wavenumbers_cm-1": "50 86 124 150 226 261 662 672 968 1160 1301 1357 1586 2606 2972", "to_the_nearest_spectators_Å": ["O1–H(l) 2.40", "C2–H(l) 2.87"], "structure_Å": "O1 0.00 0.00 2.07; C2 -0.71 0.51 2.94; H3 -0.42 0.41 4.00; O4 -1.82 1.19 2.79; H5 -2.05 1.27 1.78; Ir(s) -0.18 0.01 -0.16; H(l) -0.34 -2.37 2.28; H(l) 1.38 2.34 2.25"}, "notes": ["Some of the clean face's values are from a cell of another width."], "run_times": ["a search for a fragment's layers with the learned potential PET-MAD (262 atoms): 4,219 s on 16 vCPUs (AMD EPYC).", "anneals by molecular dynamics, and relaxations with a learned potential, and not DFT (182 atoms): 118 s on one shared H100.", "relaxations with a learned potential, and not DFT, 2 runs (182 to 187 atoms): 2 s each on one shared H100.", "rev-vdW-DF2 relaxation of a slab in our DFT code, 8 runs (182 to 187 atoms): 279 to 1,151 s each on 16 vCPUs (AMD EPYC, Intel Xeon).", "a run of our DFT code that needed more memory, 3 runs (182 to 187 atoms): 237 to 531 s each on 16 vCPUs (AMD EPYC, Intel Xeon).", "rev-vdW-DF2 single point on a slab in our DFT code, with a search for lower electronic states, 3 runs (182 to 187 atoms): 706 to 2,561 s each on 32 vCPUs (AMD EPYC, Intel Xeon).", "a search for a fragment's poses with the learned potential PET-MAD (155 atoms): 1,364 s on 16 vCPUs (AMD EPYC).", "a search for a fragment's poses among spectators with the learned potential PET-MAD (187 atoms): 639 s on 16 vCPUs (Intel Xeon).", "r²SCAN+rVV10 single point on a slab in our DFT code, with a search for lower electronic states, 2 runs (182 to 187 atoms): 803 to 878 s each on 16 vCPUs (AMD EPYC).", "optB88-vdW single point on a slab in our DFT code, with a search for lower electronic states, 2 runs (182 to 187 atoms): 512 to 929 s each on 16 vCPUs (Intel Xeon).", "RPBE single point on a slab in our DFT code, with a search for lower electronic states, 2 runs (182 to 187 atoms): 176 to 271 s each on 16 vCPUs (AMD EPYC).", "rev-vdW-DF2 single point on a slab in our DFT code, with a search for lower electronic states (182 atoms): 318 s on 16 vCPUs (Intel Xeon).", "rev-vdW-DF2 force constants of an adsorbate by finite differences in our DFT code (187 atoms): 1,354 s on 16 vCPUs (AMD EPYC)."]}